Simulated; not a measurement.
{"formula": "Hg3AsS4Cl", "space_group": "P6_3mc", "property": "effective masses", "method": {"name": "r²SCAN without spin–orbit coupling or phonons, as the bare bands' conductivity masses, averaged over each edge's carriers at 300 K", "program": "The DFT code and BoltzTraP2 26.3.1", "known_error": "In our tests against HSE06 with spin–orbit coupling, r²SCAN's mean masses were 8% off for the electrons of 12 semiconductors and 13% off for the holes of nine, which were mostly too light."}, "notes": ["A carrier's mass is the harmonic mean over directions.", "The distance to the next band is the least at one k-point, among the states within 0.1 eV of the edge.", "Coordinates of k are in the reciprocal axes of the conventional cell.", "The remaining notes are on the crystal's structure and ground state.", "The gap in r²SCAN is typically 20 to 30% too narrow, by our tests."], "caution": "The crystal's structure or ground state is in some doubt; see the notes after the results.", "structure": {"cell": {"a": 7.511, "c": 9.263}, "sites": [["Hg", "6c", 0.4967, 0.5033, 0], ["As", "2a", 0, 0, 0.0166], ["S", "2b", "1/3", "2/3", 0.1349], ["S", "6c", 0.1487, 0.8513, 0.3853], ["Cl", "2b", "1/3", "2/3", 0.7115]], "relaxed_in": "r²SCAN", "starting_structure": "a measured one from the Crystallography Open Database"}, "values": {"electron_mass_mₑ": 0.38, "electron_masses_by_direction_mₑ": {"in the ab plane": 0.28, "along c": 1.5}, "electron_density_of_states_mass_mₑ": 0.68, "effective_density_of_conduction_states_at_300_K_per_cm3": 1.4e+19, "conduction_bottom_at": "near k = (0, 0, 0.2)", "distance_to_the_next_conduction_band_eV": 0.37, "hole_mass_mₑ": 2.0, "hole_masses_by_direction_mₑ": {"in the ab plane": 8.0, "along c": 0.78}, "hole_density_of_states_mass_mₑ": 4.8, "effective_density_of_valence_states_at_300_K_per_cm3": 2.7e+20, "valence_top_at": "K", "distance_to_the_next_valence_band_eV": 0.42}, "ground_state": {"method": "r²SCAN", "program": "dft", "energy_above_hull_meV_per_atom": 11, "magnetic_order": "none"}, "notes_on_the_results": {"notes": ["The remaining notes are on the crystal's structure and ground state.", "Its volume ends 5% larger than in the measured structure from which it began, which is beyond the usual error."]}, "run_times": {"this_property": ["r²SCAN single point with band energies, 2 runs (18 atoms, 3×3×3 k-mesh): 17 s (bands at 1 k-point) and 27 s (bands at 21 k-points) on 4 vCPUs (AMD EPYC).", "r²SCAN single point with band energies, 5 runs (18 atoms, 3×3×3 k-mesh): from 18 s (bands at 43 k-points) to 63 s (bands at 320 k-points) on 16 vCPUs (AMD EPYC), summing to 4.0 min.", "BoltzTraP2, band interpolation and Boltzmann transport (18 atoms, 7 bands, 397 irreducible k-points): 18 s on 4 vCPUs (AMD EPYC).", "Together these used 67 vCPU-minutes."]}}